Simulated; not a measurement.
{"formula": "Mn2Co2Al7", "space_group": "C2/m", "property": "magnetic moments under pressure", "method": {"name": "r²SCAN, from cells of slightly less and more volume with the shape and atoms relaxed, at 0 K", "program": "dft", "known_error": "In our tests of r²SCAN on three strongly magnetic metals, the net moment's fall with pressure was within 12% of the measured one in two of them, but three times too small in YFe₂, and in 29 crystals whose d ln m/d ln V was 1 or more, another meta-GGA found no magnetic order in half, and typically differed by a factor of two in the rest."}, "notes": ["The remaining notes are on the crystal's structure and ground state.", "r²SCAN puts the magnetic metals Cr, Fe and Co too low in energy beside many of their compounds, so one that has been made can seem unstable, most of all where that element is among its competing phases.", "r²SCAN can give a metal moments that are too large, or that the real one lacks, and can choose the wrong order."], "caution": "The crystal's structure or ground state is in some doubt; see the notes after the results.", "values": {"log_moment_slope_with_log_volume": 1.45, "hydrostatic_bulk_modulus_GPa": 121}, "structure": {"cell": {"a": 6.356, "b": 7.558, "c": 6.446, "beta": 104.35}, "sites": [["Mn", "4i", 0.39, 0, 0.6539], ["Co", "4g", 0, 0.2998, 0], ["Al", "2c", 0, 0, 0.5], ["Al", "4i", 0.1806, 0, 0.94], ["Al", "8j", 0.2121, 0.3004, 0.6938]], "relaxed_in": "r²SCAN", "starting_structure": "a calculated one from the Alexandria database"}, "ground_state": {"method": "r²SCAN", "program": "dft", "energy_above_hull_meV_per_atom": 78, "magnetic_order": "antiferromagnetic"}, "notes_on_the_results": {"notes": ["With 2% less and more volume (steps of 0.02 in ln V), and the shape and atoms relaxed, in the same magnetic order, the pressure changes by +2.54 and −2.32 GPa, which is a bulk modulus of 121 GPa. Each 1% of volume changes a by 0.30%, b by 0.41% and c by 0.30%, and the angles too.", "The integral of the spin density's size, which is 0.84 μB per atom, changes by −2.94% when squeezed and by +2.88% when stretched, so d ln m/d ln V is 1.45.", "The remaining notes are on the crystal's structure and ground state.", "Against the structure on which the magnetic orders were first compared, the lowest one's relaxation strains the crystal by up to 2.0% and shifts atoms by up to 0.05 Å."]}, "run_times": {"this_property": ["r²SCAN relaxation in a fixed cell, 7 runs (22 atoms, 300 k-points, spin-polarised): from 31 s (1 step) to 84 s (4 steps) on 16 vCPUs (AMD EPYC), summing to 6.3 min."]}}